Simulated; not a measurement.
{"formula": "GdTiO3Cl", "space_group": "C2/m", "property": "relaxed structure and formation energy", "method": {"name": "r²SCAN", "program": "dft", "known_error": "On oxides and halides in our tests, it missed measured formation enthalpies by 0.07 eV per atom and volumes by 1% on average. Its competing phases and elements may have used any of our builds. Put on one zero, their energies agreed within 0.13 meV per atom in nine of ten, but about one magnetic run in fifty ended in another state."}, "notes": ["A learned potential took the relaxation's first steps, and DFT finished it. No distortion of lower symmetry was looked for, except any that an order of spins or orbitals brings, so the crystal may be unstable against one.", "The hull is built from a list of measured and predicted phases of these elements, in the same method. Most of those were relaxed by a learned potential and then loosely by DFT, which in a few left the potential's cell as it was.", "In our tests the cohesive energies of 22 transition metals missed by 0.4 eV per atom on average, and a compound carries its elements' errors in proportion.", "A label such as O1 counts that element's sites, in the structure's order.", "Our list of phases has no other structure of this formula, so none was compared.", "The relaxed crystal is itself among the listed phases, one from the Materials Project.", "Its gap is called direct or indirect in the zone of the magnetic cell, which is twice as large as the crystal's primitive cell and folds its bands.", "In a wide-gap oxide of Ti, V, Nb, Ta, Mo or W, the gap in r²SCAN is typically 0 to 15% below the measured edge of absorption, by our tests.", "r²SCAN can choose the wrong magnetic order, or give one to a crystal that really has none."], "caution": "Some of these results are doubtful; see the notes after them.", "values": {"formation_energy_eV_per_atom": -3.369, "energy_above_hull_meV_per_atom": 0, "cohesive_energy_eV_per_atom": 6.46, "band_gap_eV": 3.7, "gap_is_direct": false, "least_direct_gap_eV": 3.71, "density_g_per_cm3": 5.23, "volume_Å3_per_atom": 15.26, "magnetic_order": "antiferromagnetic", "kind_of_order_is_decided_in_this_method": false, "net_moment_μB_per_formula_unit": 0.0, "dimensions_of_bonding": 3, "is_polar": false, "nearest_neighbours_Å": {"Ti–O": 1.84, "Gd–O": 2.19, "Gd–Cl": 2.9}, "neighbours": {"Gd": "4 O (2 at 2.19, 1 at 2.22 and 1 at 2.53 Å) and 4 Cl (1 at 2.90, 2 at 2.95 and 1 at 3.11 Å) [distorted GdO₄Cl₄ triangular dodecahedron]", "Ti": "6 O at 1.84 to 2.10 Å [TiO₆ octahedron, uneven bonds, angles 79 to 103°]", "O1": "3 Ti (2 at 2.01 and 1 at 2.10 Å) and 1 Gd at 2.53 Å", "O2": "1 Ti at 1.87 Å and 2 Gd at 2.19 Å", "O3": "2 Ti at 1.84 and 2.05 Å and 1 Gd at 2.22 Å", "Cl": "4 Gd (1 at 2.90, 2 at 2.95 and 1 at 3.11 Å)"}, "shortest_distances_of_other_pairs_Å": {"Ti–Ti": 3.02, "Gd–Ti": 3.36, "Gd–Gd": 3.92}, "lowest_mixture_of_other_formulas": [{"formula": "TiO2", "space_group": "I4_1/amd", "share_of_atoms": 0.5, "formation_energy_eV_per_atom": -3.326, "structure_is_from": "the Materials Project"}, {"formula": "GdOCl", "space_group": "P4/nmm", "share_of_atoms": 0.5, "formation_energy_eV_per_atom": -3.379, "structure_is_from": "the Materials Project"}], "energy_above_that_mixture_meV_per_atom": -16}, "structure": {"cell": {"a": 9.748, "b": 3.916, "c": 10.017, "beta": 106.73}, "sites": [["Gd", "4i", 0.2207, 0, 0.2048], ["Ti", "4i", 0.3799, 0, 0.5671], ["O", "4i", 0.1678, 0, 0.4378], ["O", "4i", 0.35, 0, 0.7428], ["O", "4i", 0.4228, 0, 0.3781], ["Cl", "4i", 0.1121, 0, 0.9033]], "relaxed_in": "r²SCAN", "before_relaxation": {"source": "a calculated one from the Materials Project", "space_group": "C2/m", "cell": {"a": 9.765, "b": 3.919, "c": 10, "beta": 106.77}, "sites": [["Gd", "4i", 0.2202, 0, 0.2037], ["Ti", "4i", 0.3798, 0, 0.5667], ["O", "4i", 0.1677, 0, 0.4378], ["O", "4i", 0.3509, 0, 0.744], ["O", "4i", 0.4221, 0, 0.3778], ["Cl", "4i", 0.1122, 0, 0.9029]]}}, "notes_on_the_results": {"notes": ["The lowest orders that were compared lie within 1 meV per magnetic atom of each other, so in this method the crystal would order only below about 10 K, if at all, unless other pairs of spins couple more strongly.", "Through its 4 O and 4 Cl, Gd shares edges with 5 Gd and 3 Ti, and corners with 4 Gd and 1 Ti. Through its 6 O, Ti shares edges with 3 Gd and 3 Ti, and corners with 1 Gd and 2 Ti (Ti–O–Ti 154°).", "The formation energy is relative to ferromagnetic hcp Gd, ω-Ti (lower in r²SCAN than its usual form), O₂ molecules and Cl₂ molecules.", "The TiO₂ in the mixture lies 14 meV per atom below its usual form, which is in space group P4_2/mnm (COD 9001681).", "The magnetic order is undecided, since the lowest states are too close to rank with confidence.", "The gap depends on the order: in r²SCAN and on the same k-points, another state, with a net moment of 7.0 μB per formula unit, has a gap that is 0.07 eV narrower."]}, "run_times": {"relaxation_and_ground_state": ["r²SCAN single point, 7 runs (spin-polarised): from 5 s (12 atoms, 48 k-points) to 23 s (24 atoms, 32 k-points, light settings) on 16 vCPUs, summing to 83 s.", "r²SCAN single point, 11 runs (spin-polarised): from 6 s (12 atoms, 48 k-points, light settings) to 36 s (12 atoms, 240 k-points) on 4 vCPUs, summing to 3.3 min.", "r²SCAN relaxation (12 atoms, 48 k-points, spin-polarised, 6 steps): 28 s on 4 vCPUs (AMD EPYC).", "r²SCAN single point with band energies, 2 runs (24 atoms, 120 k-points, spin-polarised): 29 s (bands at 68 k-points) and 65 s (bands at 111 k-points) on 16 vCPUs.", "r²SCAN single point with band energies (24 atoms, 120 k-points, bands at 30 k-points, spin-polarised): 4 s on one H100 GPU.", "Together these used 62 vCPU-minutes and 4 s of an H100."]}}